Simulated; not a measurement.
{"formula": "La4Al6O15", "space_group": "C2/c", "property": "electric field gradients and quadrupole couplings", "method": {"name": "r²SCAN", "program": "dft", "known_error": "In our tests on 74 crystals, 83 quadrupole couplings of various elements lay typically 10% from the measured ones, and within 25% four times in five, though small ones can be far off."}, "notes": ["The gradients are for atoms at rest. Vzz is the tensor's principal value of largest size. A coupling is the size of eQVzz/h, for the isotope's tabulated quadrupole moment Q (Stone, IAEA, INDC(NDS)-0833, 2021). A site's number counts its element's sites in the structure's order.", "The remaining notes are on the crystal's structure and ground state.", "The gap in r²SCAN is typically 20 to 30% too narrow, by our tests."], "caution": "Some of these results are doubtful; see the notes after them.", "values": {"sites": {"La1": {"Vzz_1e21_V_per_m2": 13.0, "asymmetry": 0.05, "isotope": "139La", "quadrupole_coupling_size_MHz": 64.6, "highest_NQR_line_MHz": 13.8}, "La2": {"Vzz_1e21_V_per_m2": 21.1, "asymmetry": 0.2, "isotope": "139La", "quadrupole_coupling_size_MHz": 105, "highest_NQR_line_MHz": 22.5}, "Al1": {"Vzz_1e21_V_per_m2": -1.41, "asymmetry": 0.2, "Vzz_axis": "at 29° to its shortest bond (to O)", "isotope": "27Al", "quadrupole_coupling_size_MHz": 5.01, "highest_NQR_line_MHz": 1.49}, "Al2": {"Vzz_1e21_V_per_m2": -0.42, "asymmetry": 0.66, "Vzz_axis": "at 27° to its shortest bond (to O)", "isotope": "27Al", "quadrupole_coupling_size_MHz": 1.49, "highest_NQR_line_MHz": 0.416}, "Al3": {"Vzz_1e21_V_per_m2": 2.31, "asymmetry": 0.41, "Vzz_axis": "at 82° to its shortest bond (to O)", "isotope": "27Al", "quadrupole_coupling_size_MHz": 8.18, "highest_NQR_line_MHz": 2.38}, "O1": {"Vzz_1e21_V_per_m2": 1.78, "asymmetry": 0.21, "isotope": "17O", "quadrupole_coupling_size_MHz": 1.1, "highest_NQR_line_MHz": 0.328}, "O2": {"Vzz_1e21_V_per_m2": 2.23, "asymmetry": 0.93, "isotope": "17O", "quadrupole_coupling_size_MHz": 1.38, "highest_NQR_line_MHz": 0.37}, "O3": {"Vzz_1e21_V_per_m2": 1.77, "asymmetry": 0.36, "isotope": "17O", "quadrupole_coupling_size_MHz": 1.09, "highest_NQR_line_MHz": 0.32}, "O4": {"Vzz_1e21_V_per_m2": 2.11, "asymmetry": 0.66, "isotope": "17O", "quadrupole_coupling_size_MHz": 1.31, "highest_NQR_line_MHz": 0.365}, "O5": {"Vzz_1e21_V_per_m2": -2.48, "asymmetry": 0.58, "isotope": "17O", "quadrupole_coupling_size_MHz": 1.54, "highest_NQR_line_MHz": 0.435}, "O6": {"Vzz_1e21_V_per_m2": 1.61, "asymmetry": 0.25, "isotope": "17O", "quadrupole_coupling_size_MHz": 0.996, "highest_NQR_line_MHz": 0.295}, "O7": {"Vzz_1e21_V_per_m2": 0.86, "asymmetry": 0.56, "isotope": "17O", "quadrupole_coupling_size_MHz": 0.531, "highest_NQR_line_MHz": 0.151}, "O8": {"Vzz_1e21_V_per_m2": 1.66, "asymmetry": 0.58, "isotope": "17O", "quadrupole_coupling_size_MHz": 1.03, "highest_NQR_line_MHz": 0.291}}}, "structure": {"cell": {"a": 12.887, "b": 4.997, "c": 21.026, "beta": 93.5}, "sites": [["La", "8f", 0.1361, 0.2055, 0.3004], ["La", "8f", 0.145, 0.2229, 0.1024], ["Al", "8f", 0.0789, 0.2605, 0.6948], ["Al", "8f", 0.0842, 0.2904, 0.9143], ["Al", "8f", 0.1626, 0.1845, 0.4748], ["O", "4e", 0, 0.8867, 0.25], ["O", "8f", 0.0313, 0.1569, 0.6192], ["O", "8f", 0.0726, 0.3926, 0.1977], ["O", "8f", 0.0792, 0.3591, 0.4206], ["O", "8f", 0.1182, 0.1405, 0.988], ["O", "8f", 0.1791, 0.203, 0.8614], ["O", "8f", 0.1989, 0.1042, 0.7071], ["O", "8f", 0.2065, 0.3126, 0.551]], "relaxed_in": "r²SCAN", "starting_structure": "a calculated one from the Alexandria database"}, "ground_state": {"method": "r²SCAN", "program": "dft", "energy_above_hull_meV_per_atom": 113, "magnetic_order": "none"}, "notes_on_the_results": {"notes": ["By Löwdin's projections, Al1's p orbital along the axis of Vzz holds 0.45 electrons, and the two across it 0.42 each on average; Al2's p orbital along the axis of Vzz holds 0.41 electrons, and the two across it 0.42 each on average; Al3's p orbital along the axis of Vzz holds 0.40 electrons, and the two across it 0.42 each on average. These counts move charge from anions to cations, so they compare only between sites with like neighbours, and to about 0.03 electron. In our tests an imbalance of under 0.2 electron followed the gradient poorly.", "Where the asymmetry is near 1, Vzz's sign and axis say little."]}, "run_times": {"this_property": ["r²SCAN single point with electric field gradients (50 atoms, 80 k-points): 27 s on 16 vCPUs (AMD EPYC).", "r²SCAN single point (50 atoms, 80 k-points): 48 s on 16 vCPUs (AMD EPYC).", "Together these used 20 vCPU-minutes."]}}